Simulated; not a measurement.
{"formula": "TmNiO3", "space_group": "Pnma", "property": "Bader charges", "method": {"name": "r²SCAN+U (U = 2.4 eV on Ni), with Bader's analysis of the density", "program": "our DFT code", "known_error": "In our tests on ten compounds of lanthanides with 4f in the core, our DFT code's charge on the lanthanide was 0.03 to 0.08 e higher than VASP's, and no other element's differed by more."}, "notes": ["A Bader charge is not an oxidation state: in a salt it's usually smaller, and in an alloy it also counts how the atoms share the space.", "Our own script averages the atoms' charges, and gives any maximum of the density on a bond between two like atoms of a non-metal or metalloid to those atoms.", "Electrons between the atoms, as in an electride, count as an atom's unless the density has a maximum there.", "The remaining notes are on the crystal's structure and ground state.", "Tm is calculated as trivalent, with its 4f electrons held in the core, so their moment and levels are left out. Its PAW file is pslibrary's, regenerated with an added f projector that was set by agreement with VASP.", "r²SCAN+U can choose the wrong magnetic order, or give one to a crystal that really has none."], "caution": "The crystal's structure or ground state is in some doubt; see the notes after the results.", "values": {"mean_charges_e": {"Tm": 2.22, "Ni": 1.43, "O": -1.22}, "mean_basin_volumes_Å3": {"Tm": 11.5, "Ni": 7.3, "O": 10.9}}, "structure": {"cell": {"a": 5.524, "b": 7.306, "c": 5.095}, "sites": [["Tm", "4c", 0.0814, 0.25, 0.4771], ["Ni", "4a", 0, 0, 0], ["O", "4c", 0.4661, 0.25, 0.6106], ["O", "8d", 0.1907, 0.5541, 0.6923]], "relaxed_in": "r²SCAN+U (U = 2.4 eV on Ni)", "starting_structure": "a calculated one from the Materials Project"}, "ground_state": {"method": "r²SCAN+U", "program": "our DFT code", "energy_above_hull_meV_per_atom": 0, "magnetic_order_without_4f_moments": "ferromagnetic"}, "notes_on_the_results": {"notes": ["The remaining notes are on the crystal's structure and ground state.", "The crystal comes out as a metal with its U, which suits insulators: a U favours moments, and an order of charges or orbitals that would open a gap can be missed."]}, "run_times": {"this_property": ["Our DFT code, r²SCAN+U single point with Bader charges (20 atoms, 420 k-points, spin-polarised): 71 s on 16 vCPUs (AMD EPYC)."]}}